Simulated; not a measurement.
{"formula": "Tl2YBiS4", "space_group": "P2/m", "property": "relaxed structure and formation energy", "method": {"name": "r²SCAN+rVV10", "program": "dft"}, "notes": ["A learned potential took the relaxation's first steps, and DFT finished it. No distortion of lower symmetry was looked for, except any that an order of spins or orbitals brings, so the crystal may be unstable against one.", "The values with spin–orbit coupling rest on a further run, with no atom moved. All the others leave it out. In our tests on four compounds of Pb, formation energies lay 0.12 eV per atom below measured enthalpies on average without the coupling, and 0.03 below with it.", "The hull is built from a list of measured and predicted phases of these elements, in the same method. Most of those were relaxed by a learned potential and then loosely by DFT, which in a few left the potential's cell as it was.", "In our tests the cohesive energies of 22 transition metals missed by 0.4 eV per atom on average, and a compound carries its elements' errors in proportion.", "Without spin–orbit coupling, which lowers free atoms of Tl, Pb, Bi and Po, the cohesive energy is too high.", "A label such as Tl1 counts that element's sites, in the structure's order.", "Our list of phases has no other structure of this formula, so none was compared.", "Its two gaps alone don't show whether spin–orbit coupling has inverted the bands.", "Without spin–orbit coupling, the gap in r²SCAN+rVV10 of a compound of Pb, Bi or Po can be far wider than the real one, as it is in PbTe and Bi₂Te₃.", "With spin–orbit coupling a gap in r²SCAN+rVV10 is usually too narrow, unless the bands are inverted, so it needn't be nearer the real one than the gap without."], "structure": {"cell": {"a": 7.036, "b": 4.038, "c": 7.758, "beta": 107.4}, "sites": [["Tl", "1a", 0, 0, 0], ["Tl", "1e", 0.5, 0.5, 0], ["Y", "1f", 0, 0.5, 0.5], ["Bi", "1g", 0.5, 0, 0.5], ["S", "2m", 0.2275, 0, 0.7028], ["S", "2n", 0.2565, 0.5, 0.2921]], "relaxed_in": "r²SCAN+rVV10", "before_relaxation": {"source": "a calculated one from the Alexandria database", "space_group": "P2/m", "cell": {"a": 7.116, "b": 4.087, "c": 7.836, "beta": 107.48}, "sites": [["Tl", "1a", 0, 0, 0], ["Tl", "1e", 0.5, 0.5, 0], ["Y", "1f", 0, 0.5, 0.5], ["Bi", "1g", 0.5, 0, 0.5], ["S", "2m", 0.2266, 0, 0.7007], ["S", "2n", 0.2568, 0.5, 0.2941]]}}, "values": {"formation_energy_eV_per_atom": -1.119, "energy_above_hull_meV_per_atom": 0, "cohesive_energy_eV_per_atom": 4.11, "band_gap_eV": 1.0, "gap_is_direct": false, "least_direct_gap_eV": 1.47, "density_g_per_cm3": 6.59, "volume_Å3_per_atom": 26.29, "magnetic_order": "none", "formation_energy_with_spin_orbit_eV_per_atom": -1.037, "band_gap_with_spin_orbit_eV": 0.54, "least_direct_gap_with_spin_orbit_eV": 0.87, "dimensions_of_bonding": 3, "is_polar": false, "nearest_neighbours_Å": {"Y–S": 2.76, "Bi–S": 2.82, "Tl–S": 3.17}, "neighbours": {"Tl1": "6 S (4 at 3.17 and 2 at 3.18 Å) [TlS₆ octahedron, angles 77 to 103°]", "Tl2": "6 S (2 at 3.22 and 4 at 3.23 Å) [TlS₆ octahedron, angles 77 to 103°]", "Y": "6 S at 2.76 Å [YS₆ octahedron, angles 86 to 94°]", "Bi": "6 S at 2.82 Å [BiS₆ octahedron, angles 85 to 95°]", "S1": "2 Y at 2.76 Å, 1 Bi at 2.82 Å and 3 Tl (1 at 3.18 and 2 at 3.23 Å)", "S2": "1 Y at 2.76 Å, 2 Bi at 2.82 Å and 3 Tl (2 at 3.17 and 1 at 3.22 Å)"}, "lowest_mixture_of_other_formulas": [{"formula": "TlBiS2", "space_group": "R-3m", "share_of_atoms": 0.5, "formation_energy_eV_per_atom": -0.502, "structure_is_from": "the Materials Project"}, {"formula": "TlYS2", "space_group": "R-3m", "share_of_atoms": 0.5, "formation_energy_eV_per_atom": -1.736, "structure_is_from": "the Materials Project"}], "energy_above_that_mixture_meV_per_atom": 0}, "notes_on_the_results": {"notes": ["Through its 6 S, Tl1 shares edges with 6 Tl, 4 Y and 2 Bi, and corners with 6 Bi. Through its 6 S, Tl2 shares edges with 6 Tl, 2 Y and 4 Bi, and corners with 6 Y. Through its 6 S, Y shares edges with 6 Tl, 2 Y and 4 Bi, and corners with 6 Tl. Through its 6 S, Bi shares edges with 6 Tl, 4 Y and 2 Bi, and corners with 6 Tl.", "The formation energy is relative to hcp Tl, hcp Y (ferromagnetic in r²SCAN+rVV10, unlike the real metal; the moments lower that metal by about 40 meV per Y atom), rhombohedral Bi and orthorhombic S₈.", "No moments survive from a start with parallel spins.", "The band gap is indirect, from the zone-boundary point k = (0, 0, 0.5) to the zone-boundary point k = (0.5, 0.5, −0.5). The least direct gap lies at Γ. Here k is in the reciprocal axes of the conventional cell."], "on_the_method": {"known_error": "On compounds with a large volume per atom in our tests, it missed measured formation enthalpies by 0.06 eV per atom and volumes by 1.7% on average. Its competing phases and elements may have used any of our builds. Put on one zero, their energies agreed within 0.13 meV per atom in nine of ten, but about one magnetic run in fifty ended in another state."}}, "run_times": {"relaxation_and_ground_state": ["The learned potential PET-MAD, first guess at the structure, which DFT may not use (8 atoms): 10 s on 4 vCPUs (Intel Xeon).", "r²SCAN+rVV10 single point, 2 runs (8 atoms): 11 s (32 k-points) and 15 s (48 k-points, spin-polarised) on 4 vCPUs (Intel Xeon).", "r²SCAN+rVV10 relaxation (8 atoms, 48 k-points, 5 steps): 19 s on 4 vCPUs (Intel Xeon).", "r²SCAN+rVV10 relaxation (8 atoms, 200 k-points, 4 steps): 9 s on 16 vCPUs (AMD EPYC).", "r²SCAN+rVV10 single point with band energies (8 atoms, 48 k-points, bands at 111 k-points): 7 s on 16 vCPUs (AMD EPYC).", "r²SCAN+rVV10 single point with band energies, 2 runs (8 atoms, 48 k-points): 11 s (bands at 37 k-points) and 12 s (bands at 11 k-points) on 4 vCPUs (Intel Xeon).", "r²SCAN+rVV10+SOC single point with band energies, 2 runs (8 atoms, 32 k-points): 6 s (bands at 11 k-points) and 6 s (with a search for the band edges over many further k-points) on 16 vCPUs (AMD EPYC).", "Together these used 13 vCPU-minutes."]}}